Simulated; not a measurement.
{"material": "amorphous Sc₀.₈Si₀.₂O₀.₉₇N₀.₄₂ on GaN", "family": "amorphous insulators on GaN and silicon carbide", "design": {"channel": "GaN", "host": "Sc", "guest": "Si", "share": 0.2, "nitrogen": 0.3}, "what": "one cell of amorphous Sc₀.₈Si₀.₂O₀.₉₇N₀.₄₂", "formula": "Sc37N19O45Si9", "method": "Quenched from the melt with the learned potential PET-MAD, which also gave the vibrations, and relaxed with its cell in r²SCAN (our DFT code). The gap with vibrations is from one snapshot, so its difference from the gap at rest is noisy. A gap is at Γ. It passes over one filled level for every 20 anions, and up to as many empty ones that are spread over fewer than ten atoms. The optical permittivity is from r²SCAN in VASP.", "check_against_measurements": {"summary": "Barriers for holes were compared with 18 photoemission values from three groups, mostly of simple oxides on GaN. A change of insulator within one group's values was 0.63 eV off, against 1.03 eV for predicting no change, but among the metal oxides alone it was hardly better than predicting no change. Barriers for electrons failed the same check (1.6 eV off, no better than no change), and oxynitrides, the interface's own dipole and the other properties are unchecked.", "properties": {"barrier for holes": {"bar": "missed, with an error in a change of 0.63 eV, where 0.5 was allowed and predicting no change gives 1.03", "least_change_taken_as_resolved": "0.65 eV"}}, "failed": {"barrier for electrons": "an error in a change of 1.63 eV, against a bar of 0.50 and 1.60 for predicting no change"}}, "known_limit": "Against 12 measured cases on GaN and SiC, ten of this method's conduction edges were within about 0.8 eV, as often high as low. MgO's was about 3 eV too low, and that of an oxide of Al and Ti 1.5 eV too high. So a change in the barrier for electrons between insulators was no better than predicting none.", "caveats": ["By our own rule, a cell is partly crystallised if its cations' strongest Bragg peak is over half a perfect crystal's. Glassy ones have 0.15 to 0.4 of it, and some lie between.", "The hybrid's gaps of these glasses can miss those of real films by about 2 eV either way. Silica's is 9.9 eV against a measured 8.9 (Afanas'ev and Stesmans, 2000), and MgO's barriers on GaN are 2.3 eV for holes and 0.1 for electrons, against a measured 1.2 and 2.8 (Supardan and colleagues, 2019)."], "quench_ps": 13.8, "partly_crystallised": false, "gap_ev": {"r2scan": 3.425, "hse06": 4.467, "dielectric_dependent_pbe0": 4.949, "dielectric_dependent_pbe0_with_vibrations": 4.635}, "cations": {"Sc": {"anions_around": 5.784, "median_bond_angstrom": 2.136}, "Si": {"anions_around": 3.889, "median_bond_angstrom": 1.678}}, "largest_force_left_ev_angstrom": 0.019, "structure_from_learned_potential": {"lattice_angstrom": [[11.226, 0.0, 0.0], [0.0, 11.226, 0.0], [0.0, 0.0, 11.226]], "sites_fractional": [["O", 0.1931, 0.1648, 0.5875], ["O", 0.9229, 0.3038, 0.1835], ["O", 0.6609, 0.2364, 0.1278], ["Si", 0.1632, 0.3175, 0.3827], ["O", 0.2095, 0.6958, 0.7779], ["Sc", 0.579, 0.2951, 0.381], ["O", 0.2777, 0.5238, 0.9167], ["N", 0.8821, 0.5676, 0.8358], ["O", 0.958, 0.8155, 0.668], ["Sc", 0.958, 0.5067, 0.4867], ["N", 0.4849, 0.1344, 0.4043], ["Sc", 0.531, 0.7381, 0.6488], ["O", 0.9729, 0.4173, 0.6629], ["O", 0.9667, 0.0668, 0.57], ["Sc", 0.9793, 0.1927, 0.9144], ["Si", 0.3694, 0.4349, 0.5665], ["Sc", 0.3717, 0.0485, 0.2945], ["Sc", 0.8818, 0.6669, 0.2198], ["Sc", 0.3431, 0.5644, 0.7609], ["Sc", 0.07, 0.1527, 0.1797], ["Sc", 0.3753, 0.1931, 0.5416], ["O", 0.7395, 0.3896, 0.7173], ["O", 0.06, 0.4762, 0.9857], ["Sc", 0.9011, 0.9149, 0.3284], ["O", 0.0401, 0.0267, 0.8431], ["N", 0.8551, 0.3402, 0.9497], ["O", 0.9152, 0.739, 0.3856], ["O", 0.6974, 0.0178, 0.2157], ["O", 0.5451, 0.6539, 0.0068], ["O", 0.4759, 0.6018, 0.2829], ["O", 0.3926, 0.2744, 0.9144], ["Sc", 0.1159, 0.7191, 0.3659], ["O", 0.7551, 0.9083, 0.4358], ["O", 0.1717, 0.4033, 0.2627], ["N", 0.6076, 0.6472, 0.4725], ["N", 0.2819, 0.7588, 0.0089], ["Sc", 0.1931, 0.0843, 0.752], ["Sc", 0.6283, 0.9269, 0.8531], ["Sc", 0.7483, 0.395, 0.1094], ["Si", 0.6163, 0.5866, 0.3325], ["Si", 0.9151, 0.4786, 0.9518], ["O", 0.9224, 0.5146, 0.3132], ["O", 0.2832, 0.7238, 0.2584], ["N", 0.8124, 0.5771, 0.5979], ["O", 0.598, 0.9093, 0.0259], ["Sc", 0.3927, 0.651, 0.1017], ["O", 0.933, 0.0865, 0.0701], ["Sc", 0.1467, 0.6478, 0.9414], ["Si", 0.2716, 0.1043, 0.0417], ["O", 0.3908, 0.5819, 0.5753], ["N", 0.1693, 0.2172, 0.0365], ["N", 0.5445, 0.5748, 0.7697], ["O", 0.0864, 0.8966, 0.3427], ["Sc", 0.8329, 0.7365, 0.7645], ["Sc", 0.5763, 0.0789, 0.0783], ["N", 0.8088, 0.8886, 0.8618], ["Sc", 0.7161, 0.2684, 0.8523], ["Sc", 0.8143, 0.1584, 0.2162], ["Sc", 0.3517, 0.4554, 0.2871], ["O", 0.0495, 0.7987, 0.9978], ["N", 0.3181, 0.0465, 0.9062], ["O", 0.695, 0.677, 0.2472], ["Sc", 0.1227, 0.7548, 0.6366], ["Sc", 0.7692, 0.7382, 0.5039], ["O", 0.7325, 0.1943, 0.3882], ["Sc", 0.92, 0.9151, 0.0011], ["O", 0.0676, 0.6623, 0.195], ["N", 0.5775, 0.1156, 0.8901], ["N", 0.2839, 0.3681, 0.4587], ["Sc", 0.9094, 0.9958, 0.7299], ["Sc", 0.6509, 0.8429, 0.1784], ["O", 0.8385, 0.1496, 0.7991], ["O", 0.4588, 0.3293, 0.2541], ["Sc", 0.1311, 0.3312, 0.6334], ["O", 0.1918, 0.1805, 0.3288], ["O", 0.85, 0.843, 0.1633], ["O", 0.2479, 0.781, 0.4897], ["Sc", 0.1725, 0.8222, 0.135], ["Sc", 0.3145, 0.857, 0.8517], ["Si", 0.5745, 0.5496, 0.9136], ["Sc", 0.6235, 0.4937, 0.6108], ["Sc", 0.2243, 0.3534, 0.9074], ["Sc", 0.1081, 0.0561, 0.4482], ["N", 0.0344, 0.3235, 0.4586], ["N", 0.2912, 0.4048, 0.6969], ["N", 0.9532, 0.0973, 0.3272], ["Si", 0.4323, 0.1442, 0.8518], ["Sc", 0.6207, 0.0148, 0.3852], ["O", 0.8646, 0.5385, 0.0802], ["N", 0.2334, 0.9155, 0.6809], ["Sc", 0.8952, 0.1963, 0.4695], ["N", 0.6127, 0.4215, 0.9768], ["N", 0.506, 0.3646, 0.5417], ["O", 0.4006, 0.14, 0.7105], ["O", 0.3648, 0.4744, 0.1112], ["Sc", 0.0221, 0.4549, 0.1821], ["Si", 0.309, 0.8984, 0.5538], ["O", 0.4494, 0.86, 0.542], ["O", 0.0897, 0.6184, 0.5157], ["O", 0.211, 0.008, 0.1397], ["Sc", 0.472, 0.3356, 0.0737], ["O", 0.29, 0.0055, 0.4563], ["O", 0.6923, 0.7997, 0.6656], ["Sc", 0.4206, 0.7572, 0.3778], ["Si", 0.8545, 0.4843, 0.7105], ["O", 0.4785, 0.835, 0.7932], ["O", 0.1126, 0.2566, 0.8004], ["O", 0.6647, 0.4524, 0.3045], ["O", 0.4025, 0.1322, 0.1171], ["N", 0.4969, 0.8991, 0.2852]]}, "structure_after_r2scan": {"lattice_angstrom": [[11.048, -0.255, 0.264], [-0.255, 11.221, -0.389], [0.264, -0.389, 11.133]], "sites_fractional": [["O", 0.1938, 0.1681, 0.5905], ["O", 0.9209, 0.3108, 0.1882], ["O", 0.6626, 0.229, 0.1407], ["Si", 0.1623, 0.3115, 0.3943], ["O", 0.2037, 0.693, 0.7834], ["Sc", 0.5825, 0.2945, 0.3685], ["O", 0.2898, 0.5518, 0.9373], ["N", 0.8723, 0.5719, 0.8528], ["O", 0.9425, 0.8063, 0.6659], ["Sc", 0.962, 0.4958, 0.4917], ["N", 0.4837, 0.1308, 0.3829], ["Sc", 0.5283, 0.7398, 0.6291], ["O", 0.9834, 0.4333, 0.6772], ["O", 0.9623, 0.0421, 0.5571], ["Sc", 0.979, 0.1991, 0.9141], ["Si", 0.3731, 0.4397, 0.5753], ["Sc", 0.3587, 0.0395, 0.2854], ["Sc", 0.8911, 0.674, 0.2134], ["Sc", 0.3577, 0.5893, 0.7777], ["Sc", 0.0724, 0.1799, 0.1865], ["Sc", 0.3786, 0.1913, 0.5367], ["O", 0.7419, 0.3842, 0.713], ["O", 0.0628, 0.4738, 0.9726], ["Sc", 0.9055, 0.9178, 0.3293], ["O", 0.0309, 0.031, 0.8372], ["N", 0.8531, 0.3366, 0.9474], ["O", 0.9194, 0.7487, 0.3852], ["O", 0.6942, 0.995, 0.1998], ["O", 0.5435, 0.6576, 0.0289], ["O", 0.4905, 0.5942, 0.2865], ["O", 0.4011, 0.2767, 0.9054], ["Sc", 0.1129, 0.6999, 0.361], ["O", 0.7503, 0.915, 0.4399], ["O", 0.1605, 0.3749, 0.2655], ["N", 0.6267, 0.652, 0.4754], ["N", 0.2757, 0.7753, 0.0305], ["Sc", 0.1941, 0.0878, 0.7515], ["Sc", 0.6138, 0.9172, 0.8411], ["Sc", 0.7494, 0.3887, 0.1202], ["Si", 0.6316, 0.5944, 0.3297], ["Si", 0.9141, 0.4764, 0.9522], ["O", 0.9748, 0.5422, 0.3184], ["O", 0.277, 0.6442, 0.2777], ["N", 0.8156, 0.5765, 0.6085], ["O", 0.5623, 0.9063, 0.0112], ["Sc", 0.3613, 0.6388, 0.0936], ["O", 0.9331, 0.1005, 0.0669], ["Sc", 0.1338, 0.6558, 0.9541], ["Si", 0.268, 0.1152, 0.0374], ["O", 0.4069, 0.588, 0.5867], ["N", 0.1737, 0.2302, 0.0345], ["N", 0.5634, 0.5749, 0.7858], ["O", 0.105, 0.8892, 0.3279], ["Sc", 0.8165, 0.731, 0.7771], ["Sc", 0.5739, 0.0749, 0.0718], ["N", 0.7962, 0.8893, 0.8749], ["Sc", 0.7157, 0.2646, 0.844], ["Sc", 0.8132, 0.15, 0.2139], ["Sc", 0.341, 0.4637, 0.2881], ["O", 0.0657, 0.8234, 0.9598], ["N", 0.3136, 0.0513, 0.8992], ["O", 0.704, 0.6899, 0.2393], ["Sc", 0.1175, 0.7517, 0.6463], ["Sc", 0.7864, 0.754, 0.5171], ["O", 0.7315, 0.1878, 0.3883], ["Sc", 0.9286, 0.9297, 0.9915], ["O", 0.0746, 0.6661, 0.1536], ["N", 0.5773, 0.1113, 0.8831], ["N", 0.2764, 0.3835, 0.4682], ["Sc", 0.9007, 0.9887, 0.7242], ["Sc", 0.6085, 0.8188, 0.1482], ["O", 0.8375, 0.1485, 0.783], ["O", 0.4634, 0.3448, 0.2582], ["Sc", 0.1343, 0.3382, 0.6459], ["O", 0.2019, 0.1748, 0.339], ["O", 0.9121, 0.8467, 0.1573], ["O", 0.2466, 0.7782, 0.4824], ["Sc", 0.134, 0.8474, 0.1333], ["Sc", 0.2926, 0.8586, 0.8639], ["Si", 0.5841, 0.55, 0.9301], ["Sc", 0.6298, 0.4947, 0.6187], ["Sc", 0.24, 0.3678, 0.9138], ["Sc", 0.1131, 0.0505, 0.4474], ["N", 0.0281, 0.3123, 0.4723], ["N", 0.297, 0.421, 0.7125], ["N", 0.9561, 0.0964, 0.3218], ["Si", 0.4349, 0.1427, 0.8434], ["Sc", 0.6139, 0.001, 0.373], ["O", 0.8718, 0.5306, 0.0912], ["N", 0.2257, 0.9139, 0.6813], ["Sc", 0.8878, 0.1785, 0.4758], ["N", 0.6161, 0.4246, 0.9912], ["N", 0.5053, 0.3639, 0.5392], ["O", 0.4073, 0.1345, 0.7], ["O", 0.3446, 0.4497, 0.1072], ["Sc", 0.0366, 0.4553, 0.1727], ["Si", 0.3087, 0.8987, 0.5524], ["O", 0.452, 0.8633, 0.535], ["O", 0.0875, 0.618, 0.5196], ["O", 0.1961, 0.0261, 0.1334], ["Sc", 0.4694, 0.3301, 0.0783], ["O", 0.2949, 0.005, 0.4615], ["O", 0.6871, 0.8139, 0.677], ["Sc", 0.4117, 0.7406, 0.3751], ["Si", 0.8551, 0.4884, 0.7186], ["O", 0.4517, 0.8096, 0.7875], ["O", 0.1203, 0.2619, 0.8063], ["O", 0.6889, 0.4623, 0.3], ["O", 0.4011, 0.1365, 0.1121], ["N", 0.4757, 0.8795, 0.2724]]}, "run_times": ["r²SCAN and HSE06 on the channel's crystal in our DFT code (4 atoms): 11 s on 16 vCPUs (Intel Xeon).", "melt, quench and vibrations of the glass with PET-MAD, 6 runs (110 atoms): 1,286 to 1,954 s each on 4 vCPUs (AMD EPYC, Intel Xeon).", "r²SCAN relaxation of the glass in our DFT code, 6 runs (110 atoms): 197 to 553 s each on 16 vCPUs (Intel Xeon).", "levels of the glass in our DFT code, once with HSE06 and twice with dielectric-dependent PBE0, 6 runs (110 atoms): 325 to 717 s each on 16 vCPUs (Intel Xeon).", "melt and quench of the insulator on the channel with PET-MAD, 10 runs (295 atoms): 1,172 to 1,788 s each on 16 vCPUs (AMD EPYC).", "r²SCAN relaxation of the stack in our DFT code, 10 runs (385 atoms): 402 to 968 s each on 16 vCPUs (Intel Xeon)."]}